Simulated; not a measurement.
{"material": "amorphous SiO₂/largely crystalline HfO₂ with an oxide layer of 75% Ge and 25% Pr", "family": "dipole layers between amorphous silica and largely crystalline hafnia", "design": {"dopant": "Ge", "codopant": "Pr", "share": 25}, "added_cations_1e14_per_cm2": {"Ge": 5.44, "Pr": 1.81}, "method": "Learned potentials made this structure. NEP89 quenched the two films, and PET-MAD relaxed them, and then, with every mass set to 25 u, melted the middle of the stack at 5000 K, held it at 3200 K for 4.5 ps, cooled it to 1400 K in 9 ps and then to 100 K, and relaxed it. r²SCAN in our DFT code at 500 eV (PAW, Γ point, dipole correction) then relaxed it for up to 12 steps, towards 0.12 eV/Å. Atoms tagged 0 stayed where the potentials put them, and those tagged 2 moved as one body. The undoped stacks' and crystalline oxides' values were calculated beforehand in our DFT code, with the same PAW files. A threshold shift is the vacuum step of a blank, which is the same stack with a layer of HfO₂, less this stack's. The learned potential is poor for open 4f shells, so it melted La in place of Pr, and only the DFT relaxation tells the two apart. There Pr is trivalent, with its 4f electrons held in the core, so their levels are left out of the gap.", "check_against_measurements": "This method missed its check: for six elements, differences between mean shifts were 0.32 V off, where 0.25 was allowed and predicting no change gives 0.44. That supports a large change's direction, and not its size. The other quantities are unchecked. No measured shift was compared for Ge. No measured shift was compared for Pr.", "limits": "There is no silicon channel, gate metal or fixed charge, and the layer was put at the interface by hand. The potentials have no explicit long-range electrostatics. PET-MAD's energies favour large dipoles more than r²SCAN's do, so it probably exaggerates differences between layers. The slab's free faces can set its gap. The melt's height is fixed by an assumed volume for each oxide, which the added thickness mostly repeats.", "note": "This is one small glass. Its step scatters from glass to glass by 0.6 to 1.2 V, depending on the layer, so only the mean of many is a prediction. A state's shares are as our DFT code divides it among the atoms, and another division would give other shares.", "caution": "Some of these results are doubtful; see the notes after them.", "zero_of_the_shifts": "The blank only adds HfO₂ to HfO₂, which should shift nothing, yet its vacuum step lies 0.26 ± 0.05 V from that of the stack with no layer, for an unknown cause. So the zero of these shifts is unsure by about that much, and those from the blank were mostly more negative than the measured ones. This layer's mean shift is negative from the blank and positive from the stack with no layer, so the calculation doesn't show which way it moves a threshold.", "threshold_shift_of_all_cells_V": {"mean": -0.194, "standard_error": 0.071, "cells": 126, "mean_from_the_stack_with_no_layer": 0.079}, "r2SCAN": {"vacuum_step_hafnia_less_silica_eV": -1.198, "slab_gap_eV": 3.868, "highest_filled_state_shares": {"O": 0.95, "Si": 0.0, "Hf": 0.05, "Ge": 0.0, "Pr": 0.0}, "lowest_empty_state_shares": {"O": 0.48, "Si": 0.01, "Hf": 0.19, "Ge": 0.07, "Pr": 0.26}, "threshold_shift_V": -0.708, "largest_force_left_eV_per_angstrom": 0.11, "dopants": {"Ge": {"effective_coordination_number": 3.91, "oxygen_bond_angstrom": 1.752, "share_of_its_oxygens_on_Si": 0.09, "share_of_its_oxygens_on_Hf": 0.86}, "Pr": {"effective_coordination_number": 5.09, "oxygen_bond_angstrom": 2.435, "share_of_its_oxygens_on_Si": 0.17, "share_of_its_oxygens_on_Hf": 0.83}}, "Si_O_Si_bridges": 42, "oxygens_on_one_Si": 12, "O_O_bonds": 0}, "structure_from_the_learned_potentials": {"cell_angstrom": [10.5, 10.5, 29.0], "elements": "O O O O O Si O Si O O O O Si O Si O Si O Si O O O O Si O Si Si Si O Si O O O Si O Si Si O Si Si O O Si O O Si O Si O O O O O O O Si Si O O O O Si O O O O O O Si O O Si O Hf O O O O Hf Hf O O Hf O O Hf O O Hf O Hf O O O O O Hf O Hf O O O O O O O Hf O O O Hf Hf Hf O O Hf O Hf Hf O O O Hf Hf Hf O O O O O O Hf Hf Hf O O Hf O O O O O O Hf O O O O O O Ge Ge O Ge Pr Ge O O O O Ge Pr Ge O O O O", "tags": "00010111010101100110000000010110111000000010110111001100010111111011110112222121121122112121222212112222122121122112121222111122211211121111121211111111111111111111111", "positions_angstrom": [[1.98, 3.914, 7.813], [7.871, 2.614, 7.931], [5.545, 5.747, 6.435], [4.568, 7.283, 9.755], [4.013, 0.08, 5.855], [0.867, 1.353, 12.068], [4.232, 4.892, 10.713], [0.964, 6.378, 10.952], [9.98, 6.447, 5.053], [8.34, 9.573, 11.636], [4.756, 4.007, 8.202], [4.651, 0.974, 11.371], [0.583, 4.335, 8.542], [5.896, 9.315, 10.35], [1.282, 0.355, 14.801], [0.914, 9.46, 8.792], [7.845, 2.907, 6.316], [7.177, 1.438, 12.222], [2.088, 10.438, 9.447], [8.814, 4.104, 5.795], [8.344, 1.584, 5.48], [6.611, 7.559, 8.112], [1.002, 4.284, 5.399], [5.262, 9.753, 6.471], [1.362, 9.98, 6.279], [8.335, 0.04, 6.003], [10.143, 5.045, 5.894], [8.42, 0.65, 11.462], [5.351, 8.254, 5.847], [4.663, 8.042, 13.698], [9.734, 1.095, 12.342], [2.798, 0.661, 8.106], [0.25, 7.815, 10.831], [4.612, 9.891, 11.199], [1.044, 2.872, 12.49], [9.176, 7.733, 5.692], [5.084, 4.227, 6.633], [10.095, 8.07, 6.988], [2.203, 3.553, 6.225], [0.196, 9.522, 7.344], [6.27, 3.27, 6.065], [4.989, 9.603, 8.058], [5.715, 2.095, 11.775], [9.394, 0.018, 7.258], [8.598, 1.217, 9.973], [5.285, 4.226, 9.683], [2.123, 1.965, 5.92], [4.034, 6.464, 11.072], [5.813, 7.599, 14.782], [8.311, 6.578, 10.617], [6.756, 10.362, 6.342], [8.835, 9.25, 5.074], [2.484, 6.736, 11.242], [1.526, 0.332, 13.212], [10.26, 2.956, 8.715], [2.582, 0.539, 6.507], [6.294, 7.138, 6.565], [3.219, 9.652, 10.346], [7.734, 7.048, 5.884], [4.639, 6.846, 12.542], [8.598, 3.854, 10.305], [7.665, 5.119, 10.673], [7.069, 4.812, 12.142], [0.201, 5.736, 12.24], [1.344, 0.914, 10.571], [10.331, 5.324, 7.496], [5.875, 2.892, 10.384], [0.878, 5.239, 9.819], [8.782, 2.651, 9.246], [6.545, 5.207, 9.522], [3.7, 4.014, 5.817], [5.542, 8.401, 9.05], [6.646, 2.318, 15.313], [1.822, 7.365, 22.419], [5.32, 0.682, 23.947], [0.072, 0.995, 22.12], [5.319, 3.489, 23.885], [1.716, 2.197, 20.332], [8.823, 2.115, 22.414], [5.652, 6.318, 16.425], [4.385, 7.684, 17.14], [1.82, 0.682, 23.942], [4.187, 3.711, 19.309], [4.395, 5.324, 17.878], [5.323, 8.742, 23.893], [5.323, 7.366, 22.424], [0.552, 1.75, 15.274], [3.036, 9.225, 18.351], [3.573, 10.03, 23.518], [1.791, 7.57, 20.164], [0.074, 10.032, 23.516], [1.459, 4.203, 15.936], [3.571, 0.996, 22.127], [8.822, 5.929, 23.944], [5.317, 5.928, 23.947], [7.076, 8.774, 21.942], [3.857, 9.492, 16.467], [0.072, 6.248, 22.125], [9.096, 7.778, 11.882], [5.083, 7.333, 20.118], [1.82, 5.928, 23.94], [3.571, 6.249, 22.124], [1.818, 3.489, 23.88], [7.071, 6.25, 22.132], [9.913, 5.904, 17.327], [3.565, 3.518, 21.93], [0.069, 4.778, 23.509], [6.0, 2.964, 17.961], [0.071, 8.769, 21.939], [5.785, 4.784, 20.076], [9.695, 1.86, 18.263], [3.568, 4.779, 23.511], [5.32, 2.114, 22.418], [8.742, 2.088, 19.988], [5.504, 5.014, 14.718], [7.073, 10.032, 23.523], [5.295, 2.209, 20.312], [1.82, 2.114, 22.411], [7.614, 5.319, 13.957], [1.825, 8.74, 23.888], [8.82, 3.49, 23.883], [0.067, 3.52, 21.926], [0.817, 4.54, 13.678], [6.896, 6.504, 19.684], [0.039, 6.912, 19.301], [6.878, 7.015, 17.834], [7.07, 3.523, 21.932], [7.072, 1.0, 22.133], [8.823, 8.741, 23.896], [2.838, 4.561, 13.648], [2.576, 4.836, 19.699], [7.07, 4.779, 23.516], [6.982, 3.154, 19.83], [3.468, 6.993, 18.836], [8.755, 7.196, 20.231], [8.826, 0.683, 23.944], [2.074, 2.436, 16.704], [10.204, 8.552, 18.154], [0.752, 3.135, 18.195], [8.896, 3.111, 16.936], [10.406, 5.001, 19.778], [3.58, 8.772, 21.937], [0.367, 9.616, 15.39], [8.823, 7.368, 22.424], [8.434, 6.994, 13.562], [5.229, 0.364, 16.699], [2.58, 0.496, 15.784], [3.397, 2.292, 18.118], [0.799, 0.548, 17.996], [4.803, 9.335, 12.702], [5.451, 2.089, 16.531], [1.125, 3.815, 19.89], [8.924, 0.434, 16.982], [4.307, 3.883, 14.167], [2.133, 10.142, 20.06], [8.566, 4.795, 17.279], [3.475, 8.556, 14.708], [0.695, 6.348, 14.783], [7.503, 5.316, 16.043], [1.733, 6.648, 17.707], [10.31, 9.829, 17.058], [8.652, 1.872, 14.695], [0.963, 5.852, 16.377], [5.107, 2.888, 13.008], [7.942, 4.761, 18.896], [9.222, 4.083, 14.132], [3.989, 2.868, 15.665]]}, "structure_after_r2SCAN": {"cell_angstrom": [10.5, 10.5, 29.0], "elements": "O O O O O Si O Si O O O O Si O Si O Si O Si O O O O Si O Si Si Si O Si O O O Si O Si Si O Si Si O O Si O O Si O Si O O O O O O O Si Si O O O O Si O O O O O O Si O O Si O Hf O O O O Hf Hf O O Hf O O Hf O O Hf O Hf O O O O O Hf O Hf O O O O O O O Hf O O O Hf Hf Hf O O Hf O Hf Hf O O O Hf Hf Hf O O O O O O Hf Hf Hf O O Hf O O O O O O Hf O O O O O O Ge Ge O Ge Pr Ge O O O O Ge Pr Ge O O O O", "tags": "00010111010101100110000000010110111000000010110111001100010111111011110112222121121122112121222212112222122121122112121222111122211211121111121211111111111111111111111", "positions_angstrom": [[1.98, 3.914, 7.813], [7.871, 2.614, 7.931], [5.545, 5.747, 6.435], [4.55, 7.267, 9.712], [4.013, 0.08, 5.855], [0.902, 1.368, 12.03], [4.251, 4.87, 10.693], [0.997, 6.403, 10.906], [9.98, 6.447, 5.053], [8.404, 9.576, 11.636], [4.756, 4.007, 8.202], [4.686, 0.954, 11.326], [0.583, 4.335, 8.542], [5.904, 9.278, 10.347], [1.334, 0.327, 14.723], [0.914, 9.46, 8.792], [7.845, 2.907, 6.316], [7.205, 1.432, 12.19], [2.091, 10.435, 9.434], [8.814, 4.104, 5.795], [8.344, 1.584, 5.48], [6.611, 7.559, 8.112], [1.002, 4.284, 5.399], [5.262, 9.753, 6.471], [1.362, 9.98, 6.279], [8.335, 0.04, 6.003], [10.143, 5.045, 5.894], [8.455, 0.65, 11.44], [5.351, 8.254, 5.847], [4.703, 8.009, 13.646], [9.76, 1.142, 12.318], [2.798, 0.661, 8.106], [0.293, 7.834, 10.745], [4.614, 9.874, 11.175], [1.111, 2.878, 12.463], [9.176, 7.733, 5.692], [5.084, 4.227, 6.633], [10.095, 8.07, 6.988], [2.203, 3.553, 6.225], [0.196, 9.522, 7.344], [6.27, 3.27, 6.065], [4.989, 9.603, 8.058], [5.742, 2.078, 11.728], [9.394, 0.018, 7.258], [8.619, 1.203, 9.948], [5.312, 4.214, 9.669], [2.123, 1.965, 5.92], [4.053, 6.441, 11.037], [5.884, 7.59, 14.699], [8.342, 6.586, 10.588], [6.756, 10.362, 6.342], [8.835, 9.25, 5.074], [2.51, 6.721, 11.255], [1.556, 0.309, 13.13], [10.26, 2.956, 8.715], [2.582, 0.539, 6.507], [6.294, 7.138, 6.565], [3.216, 9.643, 10.332], [7.734, 7.048, 5.884], [4.706, 6.831, 12.479], [8.606, 3.845, 10.308], [7.686, 5.129, 10.651], [7.076, 4.829, 12.111], [0.19, 5.801, 12.188], [1.356, 0.936, 10.532], [10.331, 5.324, 7.496], [5.914, 2.869, 10.336], [0.912, 5.23, 9.813], [8.784, 2.649, 9.241], [6.563, 5.204, 9.502], [3.7, 4.014, 5.817], [5.534, 8.389, 9.036], [6.671, 2.331, 15.157], [1.899, 7.412, 22.266], [5.397, 0.729, 23.794], [0.149, 1.043, 21.968], [5.396, 3.536, 23.732], [1.792, 2.207, 20.194], [8.9, 2.162, 22.262], [5.713, 6.32, 16.357], [4.545, 7.747, 17.105], [1.897, 0.73, 23.789], [4.226, 3.743, 19.203], [4.433, 5.362, 17.767], [5.4, 8.79, 23.74], [5.4, 7.414, 22.271], [0.593, 1.71, 15.206], [3.073, 9.242, 18.222], [3.65, 10.078, 23.366], [1.855, 7.625, 20.04], [0.15, 10.08, 23.364], [1.48, 4.212, 15.824], [3.648, 1.044, 21.974], [8.899, 5.977, 23.792], [5.394, 5.976, 23.794], [7.153, 8.822, 21.789], [3.929, 9.499, 16.387], [0.148, 6.296, 21.972], [9.165, 7.766, 11.847], [5.168, 7.364, 20.001], [1.897, 5.976, 23.787], [3.648, 6.297, 21.972], [1.895, 3.537, 23.727], [7.148, 6.297, 21.979], [9.982, 5.918, 17.195], [3.642, 3.566, 21.777], [0.146, 4.826, 23.356], [6.044, 3.0, 17.822], [0.148, 8.817, 21.786], [5.837, 4.8, 19.936], [9.74, 1.845, 18.139], [3.645, 4.826, 23.358], [5.397, 2.162, 22.265], [8.806, 2.114, 19.855], [5.548, 5.019, 14.65], [7.15, 10.08, 23.37], [5.35, 2.23, 20.174], [1.897, 2.161, 22.258], [7.672, 5.343, 13.907], [1.902, 8.788, 23.735], [8.897, 3.538, 23.73], [0.144, 3.568, 21.773], [0.863, 4.582, 13.597], [6.976, 6.525, 19.564], [0.113, 6.932, 19.187], [6.976, 7.023, 17.727], [7.147, 3.571, 21.779], [7.149, 1.047, 21.98], [8.9, 8.789, 23.744], [2.887, 4.629, 13.562], [2.6, 4.843, 19.583], [7.147, 4.827, 23.363], [7.03, 3.17, 19.68], [3.544, 7.06, 18.734], [8.831, 7.221, 20.109], [8.903, 0.73, 23.791], [2.14, 2.449, 16.573], [10.183, 8.536, 18.032], [0.79, 3.112, 18.068], [8.949, 3.106, 16.819], [10.447, 5.018, 19.616], [3.657, 8.82, 21.784], [0.441, 9.575, 15.299], [8.9, 7.416, 22.272], [8.492, 7.017, 13.532], [5.271, 0.398, 16.6], [2.643, 0.489, 15.679], [3.434, 2.326, 18.004], [0.822, 0.498, 17.923], [4.795, 9.325, 12.679], [5.508, 2.116, 16.395], [1.153, 3.819, 19.75], [8.978, 0.441, 16.812], [4.345, 3.92, 14.072], [2.203, 10.188, 19.97], [8.652, 4.795, 17.18], [3.516, 8.469, 14.675], [0.79, 6.397, 14.674], [7.551, 5.302, 15.972], [1.809, 6.677, 17.598], [10.336, 9.81, 16.944], [8.731, 1.908, 14.608], [1.037, 5.884, 16.268], [5.09, 2.889, 12.917], [8.009, 4.775, 18.788], [9.29, 4.112, 14.062], [4.02, 2.886, 15.551]]}, "notes_on_the_results": {"known_limit": "Where our DFT code holds a lanthanide's 4f shell in the core, it uses pslibrary's PAW files with an added f projector. That projector was set by agreement with VASP, so a repeat in VASP isn't wholly independent. "}, "run_times": ["melt and quench of 2 cells with the learned potential PET-MAD, 64 runs (167 atoms): 2,354 to 7,652 s each on 4 vCPUs (AMD EPYC, Intel Xeon).", "r²SCAN relaxation in our DFT code, 128 runs (167 atoms): 115 to 1,089 s each on 16 vCPUs (AMD EPYC, Intel Xeon).", "HSE06 single point in our DFT code, 4 runs (167 atoms): 449 to 905 s each on 16 vCPUs (AMD EPYC, Intel Xeon)."]}